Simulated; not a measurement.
{"material": "amorphous SiO₂/largely crystalline HfO₂ with an oxide layer of 50% Gd and 50% P", "family": "dipole layers between amorphous silica and largely crystalline hafnia", "design": {"dopant": "P", "codopant": "Gd", "share": 50}, "added_cations_1e14_per_cm2": {"Gd": 3.63, "P": 3.63}, "method": "Learned potentials made this structure. NEP89 quenched the two films, and PET-MAD relaxed them, and then, with every mass set to 25 u, melted the middle of the stack at 5000 K, held it at 3200 K for 4.5 ps, cooled it to 1400 K in 9 ps and then to 100 K, and relaxed it. r²SCAN in VASP at 420 eV (PAW, Γ point, dipole correction) then relaxed it for up to 12 steps, towards 0.12 eV/Å. Atoms tagged 0 stayed where the potentials put them, and those tagged 2 moved as one body. A threshold shift is the vacuum step of a blank, which is the same stack with a layer of HfO₂, less this stack's. The learned potential is poor for open 4f shells, so it melted Y in place of Gd, and only the DFT relaxation tells the two apart. There Gd is trivalent, with its 4f electrons held in the core, so their levels are left out of the gap. In trials with P alone, no chain of bonds joined the silica to the hafnia in 3 of 16 cells. The shift of such a cell is that of two separate faces with the oxide between them, and not of a bonded gate stack. Our DFT code has no PAW file of Eu, Gd or Yb with 4f in the core, so VASP calculated these cells. The undoped ones are our DFT code's.", "check_against_measurements": "This method missed its check: for six elements, differences between mean shifts were 0.32 V off, where 0.25 was allowed and predicting no change gives 0.44. That supports a large change's direction, and not its size. The other quantities are unchecked. Measured with Gd alone, in other stacks: about −0.35 V from a cap of unknown dose, though +0.11 V without the gate's silicon overlayer (Caraveo-Frescas et al., Applied Physics Letters, 2012). No measured shift was compared for P.", "limits": "There is no silicon channel, gate metal or fixed charge, and the layer was put at the interface by hand. The potentials have no explicit long-range electrostatics. PET-MAD's energies favour large dipoles more than r²SCAN's do, so it probably exaggerates differences between layers. The slab's free faces can set its gap. The melt's height is fixed by an assumed volume for each oxide, which the added thickness mostly repeats.", "note": "This is one small glass. Its step scatters from glass to glass by 0.6 to 1.2 V, depending on the layer, so only the mean of many is a prediction. A state's shares are of its weight inside VASP's PAW spheres, and another division would give other shares.", "zero_of_the_shifts": "The blank only adds HfO₂ to HfO₂, which should shift nothing, yet its vacuum step lies 0.26 ± 0.05 V from that of the stack with no layer, for an unknown cause. So the zero of these shifts is unsure by about that much, and those from the blank were mostly more negative than the measured ones.", "threshold_shift_of_all_cells_V": {"mean": -0.364, "standard_error": 0.089, "cells": 127, "mean_from_the_stack_with_no_layer": -0.092}, "r2SCAN": {"vacuum_step_hafnia_less_silica_eV": -0.021, "slab_gap_eV": 4.312, "highest_filled_state_shares": {"O": 0.91, "Si": 0.0, "Hf": 0.08, "Gd": 0.01, "P": 0.0}, "lowest_empty_state_shares": {"O": 0.58, "Si": 0.35, "Hf": 0.0, "Gd": 0.06, "P": 0.01}, "threshold_shift_V": -1.808, "largest_force_left_eV_per_angstrom": 0.185, "dopants": {"Gd": {"effective_coordination_number": 4.97, "oxygen_bond_angstrom": 2.255, "share_of_its_oxygens_on_Si": 0.25, "share_of_its_oxygens_on_Hf": 0.45}, "P": {"effective_coordination_number": 3.93, "oxygen_bond_angstrom": 1.536, "share_of_its_oxygens_on_Si": 0.19, "share_of_its_oxygens_on_Hf": 0.44}}, "Si_O_Si_bridges": 45, "oxygens_on_one_Si": 6, "O_O_bonds": 0}, "structure_from_the_learned_potentials": {"cell_angstrom": [10.5, 10.5, 29.0], "elements": "O O Si O O Si O O O O Si Si O Si O O Si Si Si O Si O O O Si Si O O O O Si Si O O O O Si O O O O O Si O Si Si O Si O O O O Si O O O O O O O O Si O Si Si Si O O Si O O O O O Hf O O O O O O Hf Hf Hf Hf O Hf Hf O O O O O O O Hf O Hf O O O O O O Hf O Hf Hf O O Hf O Hf O O O O O Hf Hf Hf O O Hf O O O Hf O O O Hf Hf O O Hf O O O O Hf Hf O O O O O O O Gd Gd Gd O P O P O P O P O O Gd O O O O O", "tags": "100111001101111001110010100101000110100000010100001100010110011111110101211221212111122111112222212112211222112221221111111122221112212212112222111111111111111111111111", "positions_angstrom": [[9.048, 6.372, 12.2], [4.109, 6.675, 7.136], [1.584, 4.051, 7.659], [9.035, 9.048, 11.801], [7.464, 5.22, 10.609], [1.516, 4.175, 10.664], [2.352, 7.379, 5.383], [8.678, 5.124, 7.276], [4.326, 1.837, 12.157], [8.841, 3.245, 9.342], [1.629, 8.667, 6.103], [8.184, 5.029, 12.06], [0.63, 7.822, 12.617], [1.524, 8.9, 9.284], [6.805, 1.122, 12.282], [1.655, 8.47, 7.73], [7.398, 9.168, 8.192], [1.603, 6.954, 11.711], [9.231, 9.933, 10.49], [4.599, 5.024, 13.69], [3.836, 0.393, 5.961], [2.869, 3.189, 7.191], [2.966, 6.638, 12.55], [0.127, 3.354, 7.495], [4.56, 6.39, 12.745], [7.943, 5.652, 5.912], [7.91, 9.407, 5.092], [0.066, 9.5, 9.661], [6.96, 10.434, 7.272], [1.86, 7.635, 10.266], [5.672, 6.67, 7.556], [6.789, 10.482, 5.651], [5.194, 10.15, 5.411], [2.65, 10.023, 9.549], [3.723, 9.169, 15.101], [5.534, 3.272, 6.317], [9.494, 7.832, 12.784], [0.074, 8.82, 5.615], [6.182, 8.06, 8.251], [6.534, 6.389, 6.224], [7.602, 4.289, 5.04], [2.514, 9.981, 5.709], [3.943, 3.288, 5.962], [5.057, 0.184, 10.296], [9.007, 8.393, 5.818], [5.37, 0.574, 11.907], [3.984, 0.674, 7.566], [2.973, 6.073, 6.13], [8.116, 2.613, 6.943], [3.692, 1.853, 5.207], [0.598, 2.873, 10.692], [1.885, 4.533, 9.176], [9.042, 3.619, 7.791], [3.614, 4.779, 5.308], [7.008, 1.477, 5.007], [5.157, 6.176, 11.242], [8.846, 6.849, 5.265], [3.398, 2.05, 9.682], [8.939, 3.492, 11.919], [8.65, 8.45, 7.416], [5.913, 5.393, 8.524], [3.834, 0.552, 9.205], [9.307, 1.026, 10.812], [9.506, 2.604, 10.666], [4.033, 2.836, 10.932], [5.932, 5.168, 10.169], [8.959, 8.096, 14.233], [5.287, 3.704, 10.441], [7.038, 2.917, 5.777], [7.892, 9.672, 9.616], [1.665, 5.462, 6.881], [2.866, 3.819, 11.544], [0.361, 5.976, 23.987], [1.347, 5.486, 17.078], [2.695, 4.366, 19.877], [8.001, 7.717, 21.978], [5.28, 0.722, 22.173], [3.934, 6.043, 20.366], [8.045, 2.465, 23.932], [6.594, 9.415, 19.828], [0.355, 2.476, 23.992], [7.681, 7.726, 19.862], [2.653, 7.714, 19.786], [10.397, 6.131, 18.514], [5.362, 5.96, 18.223], [0.354, 9.479, 23.993], [6.753, 4.216, 23.56], [1.79, 9.358, 16.393], [1.234, 3.259, 19.308], [1.389, 9.402, 20.3], [3.947, 9.457, 20.234], [1.425, 6.003, 19.839], [8.001, 4.214, 21.974], [8.045, 9.462, 23.938], [5.28, 4.222, 22.17], [1.503, 7.727, 23.564], [0.03, 0.724, 22.176], [2.6, 0.454, 19.805], [2.751, 7.733, 21.977], [6.599, 2.557, 20.255], [3.774, 2.336, 20.168], [8.001, 0.714, 21.98], [5.28, 7.725, 22.172], [9.158, 5.989, 20.319], [5.324, 2.698, 18.766], [0.028, 7.726, 22.177], [4.165, 2.472, 22.459], [6.751, 7.717, 23.563], [8.886, 0.691, 18.391], [5.983, 0.922, 18.264], [1.501, 0.726, 23.567], [8.05, 5.961, 23.933], [9.416, 2.471, 22.461], [9.122, 2.5, 20.27], [5.604, 2.47, 23.987], [2.796, 9.478, 23.937], [0.774, 5.426, 14.59], [1.588, 7.532, 15.552], [7.912, 4.282, 19.84], [10.364, 9.562, 18.86], [10.203, 2.414, 18.42], [6.227, 9.27, 15.198], [3.983, 7.459, 18.231], [7.582, 0.706, 19.878], [2.752, 4.225, 21.974], [2.802, 5.977, 23.928], [2.799, 2.48, 23.936], [9.418, 5.971, 22.461], [6.649, 7.617, 17.801], [0.932, 0.807, 18.737], [9.146, 7.807, 18.486], [9.414, 9.474, 22.464], [6.75, 0.717, 23.564], [1.261, 8.049, 18.228], [5.608, 5.97, 23.984], [4.168, 5.973, 22.455], [6.611, 6.001, 19.893], [0.03, 4.221, 22.176], [9.853, 6.574, 16.384], [9.048, 9.512, 20.407], [1.506, 4.224, 23.562], [4.164, 9.474, 22.462], [5.603, 9.47, 23.99], [2.751, 0.731, 21.98], [4.034, 4.298, 18.375], [5.187, 7.588, 13.636], [6.611, 4.129, 18.224], [0.131, 2.358, 16.422], [4.929, 9.908, 12.994], [5.156, 9.353, 18.087], [8.448, 8.349, 16.226], [7.604, 2.505, 13.721], [9.354, 4.352, 18.348], [4.968, 4.377, 15.189], [0.894, 2.53, 14.014], [5.014, 9.03, 14.321], [3.07, 10.217, 17.827], [0.791, 6.252, 15.862], [5.97, 3.248, 15.062], [0.233, 1.618, 15.066], [3.587, 3.789, 15.495], [5.363, 5.521, 16.105], [2.246, 4.105, 13.855], [7.29, 4.653, 13.298], [10.29, 9.484, 16.776], [0.977, 5.443, 11.491], [9.297, 1.33, 14.594], [1.203, 0.413, 15.201]]}, "structure_after_r2SCAN": {"cell_angstrom": [10.5, 10.5, 29.0], "elements": "O O Si O O Si O O O O Si Si O Si O O Si Si Si O Si O O O Si Si O O O O Si Si O O O O Si O O O O O Si O Si Si O Si O O O O Si O O O O O O O O Si O Si Si Si O O Si O O O O O Hf O O O O O O Hf Hf Hf Hf O Hf Hf O O O O O O O Hf O Hf O O O O O O Hf O Hf Hf O O Hf O Hf O O O O O Hf Hf Hf O O Hf O O O Hf O O O Hf Hf O O Hf O O O O Hf Hf O O O O O O O Gd Gd Gd O P O P O P O P O O Gd O O O O O", "tags": "100111001101111001110010100101000110100000010100001100010110011111110101211221212111122111112222212112211222112221221111111122221112212212112222111111111111111111111111", "positions_angstrom": [[9.048, 6.388, 12.017], [4.109, 6.675, 7.136], [1.584, 4.051, 7.659], [9.004, 9.074, 11.732], [7.446, 5.178, 10.558], [1.52, 4.197, 10.636], [2.352, 7.379, 5.383], [8.678, 5.124, 7.276], [4.302, 1.809, 12.13], [8.824, 3.247, 9.33], [1.629, 8.667, 6.103], [8.179, 5.049, 12.006], [0.578, 7.852, 12.552], [1.492, 8.923, 9.27], [6.78, 1.104, 12.198], [1.655, 8.47, 7.73], [7.398, 9.168, 8.192], [1.572, 6.984, 11.675], [9.217, 9.975, 10.453], [4.51, 4.976, 13.555], [3.836, 0.393, 5.961], [2.869, 3.189, 7.191], [2.945, 6.713, 12.49], [0.127, 3.354, 7.495], [4.516, 6.364, 12.669], [7.943, 5.652, 5.912], [7.91, 9.407, 5.092], [0.031, 9.528, 9.599], [6.96, 10.434, 7.272], [1.825, 7.654, 10.226], [5.672, 6.67, 7.556], [6.789, 10.482, 5.651], [5.194, 10.15, 5.411], [2.598, 10.057, 9.532], [3.591, 9.024, 14.936], [5.534, 3.272, 6.317], [9.442, 7.828, 12.666], [0.074, 8.82, 5.615], [6.182, 8.06, 8.251], [6.534, 6.389, 6.224], [7.602, 4.289, 5.04], [2.514, 9.981, 5.709], [3.943, 3.288, 5.962], [5.022, 0.161, 10.255], [9.007, 8.393, 5.818], [5.342, 0.549, 11.856], [3.984, 0.674, 7.566], [2.973, 6.073, 6.13], [8.116, 2.613, 6.943], [3.692, 1.853, 5.207], [0.59, 2.91, 10.639], [1.918, 4.552, 9.155], [9.042, 3.619, 7.791], [3.614, 4.779, 5.308], [7.008, 1.477, 5.007], [5.12, 6.169, 11.17], [8.846, 6.849, 5.265], [3.374, 2.055, 9.665], [8.937, 3.518, 11.895], [8.65, 8.45, 7.416], [5.913, 5.393, 8.524], [3.802, 0.557, 9.195], [9.317, 1.053, 10.788], [9.504, 2.626, 10.656], [4.012, 2.827, 10.924], [5.914, 5.142, 10.15], [8.782, 8.031, 14.061], [5.272, 3.681, 10.429], [7.038, 2.917, 5.777], [7.872, 9.727, 9.59], [1.665, 5.462, 6.881], [2.851, 3.819, 11.519], [0.081, 5.932, 23.608], [1.087, 5.365, 16.743], [2.406, 4.34, 19.516], [7.721, 7.673, 21.6], [5.001, 0.678, 21.795], [3.709, 6.008, 19.962], [7.766, 2.421, 23.554], [6.353, 9.4, 19.428], [0.076, 2.432, 23.613], [7.426, 7.702, 19.512], [2.412, 7.697, 19.422], [10.135, 6.006, 18.221], [5.059, 5.932, 18.062], [0.074, 9.434, 23.615], [6.473, 4.172, 23.181], [1.593, 9.19, 16.13], [0.891, 3.398, 18.866], [1.153, 9.334, 19.937], [3.7, 9.412, 19.888], [1.192, 6.008, 19.495], [7.721, 4.17, 21.596], [7.765, 9.418, 23.56], [5.0, 4.178, 21.791], [1.223, 7.683, 23.186], [-0.249, 0.68, 21.797], [2.367, 0.411, 19.479], [2.471, 7.689, 21.599], [6.32, 2.502, 19.908], [3.463, 2.298, 19.799], [7.721, 0.669, 21.601], [5.0, 7.681, 21.793], [8.915, 5.898, 19.954], [5.04, 2.662, 18.439], [-0.252, 7.682, 21.799], [3.885, 2.428, 22.08], [6.472, 7.673, 23.184], [8.623, 0.639, 18.005], [5.745, 0.935, 17.884], [1.221, 0.682, 23.189], [7.77, 5.917, 23.554], [9.136, 2.427, 22.083], [8.844, 2.448, 19.893], [5.324, 2.426, 23.608], [2.517, 9.434, 23.559], [0.402, 5.316, 14.303], [1.328, 7.393, 15.224], [7.623, 4.232, 19.493], [10.146, 9.543, 18.554], [9.928, 2.377, 18.068], [6.044, 9.273, 15.161], [3.718, 7.456, 17.864], [7.325, 0.678, 19.506], [2.472, 4.18, 21.595], [2.522, 5.933, 23.55], [2.519, 2.436, 23.557], [9.138, 5.926, 22.082], [6.418, 7.528, 17.578], [0.632, 0.854, 18.608], [8.966, 7.751, 18.218], [9.134, 9.429, 22.086], [6.47, 0.673, 23.186], [1.044, 8.011, 17.863], [5.328, 5.926, 23.605], [3.889, 5.929, 22.077], [6.373, 5.963, 19.649], [-0.25, 4.177, 21.797], [9.597, 6.5, 16.135], [8.779, 9.495, 20.04], [1.226, 4.18, 23.184], [3.884, 9.43, 22.084], [5.323, 9.426, 23.612], [2.471, 0.687, 21.602], [3.756, 4.264, 18.056], [5.19, 7.558, 13.539], [6.298, 4.122, 17.942], [0.062, 2.214, 16.12], [4.878, 9.875, 12.92], [4.934, 9.337, 17.646], [8.218, 8.338, 16.039], [7.557, 2.509, 13.672], [9.019, 4.28, 17.958], [4.852, 4.353, 15.056], [0.842, 2.359, 13.732], [4.905, 8.969, 14.206], [2.767, 10.196, 17.518], [0.497, 6.153, 15.569], [5.897, 3.27, 14.955], [0.161, 1.454, 14.781], [3.509, 3.68, 15.338], [5.144, 5.54, 15.929], [2.068, 4.055, 13.797], [7.264, 4.713, 13.237], [10.11, 9.471, 16.493], [0.976, 5.464, 11.447], [9.229, 1.188, 14.312], [1.096, 0.238, 14.887]]}, "run_times": ["melt and quench of 2 cells with the learned potential PET-MAD, 64 runs (168 atoms): 2,026 to 5,715 s each on 4 vCPUs (AMD EPYC, Intel Xeon).", "r²SCAN relaxation in VASP, 127 runs (168 atoms): 1,042 to 12,945 s each on 16 vCPUs (AMD EPYC, Intel Xeon).", "HSE06 single point in VASP, 4 runs (168 atoms): 2,112 to 3,821 s each on 16 vCPUs (AMD EPYC)."]}